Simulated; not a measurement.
{"material": "amorphous Al₀.₈Sc₀.₂O₁.₀₉N₀.₂₇ on GaN", "family": "amorphous insulators on GaN and silicon carbide", "design": {"channel": "GaN", "host": "Al", "guest": "Sc", "share": 0.2, "nitrogen": 0.2}, "what": "one periodic stack of amorphous Al₀.₈Sc₀.₂O₁.₀₉N₀.₂₇ and GaN(0001), with two interfaces", "formula": "Al44Ga120Sc11H18N137O66", "method": "Quenched from the melt with the learned potential PET-MAD, and partly relaxed in r²SCAN with the channel's inner planes held. The barriers use this stack's line-up, HSE06 edges for the channel, and dielectric-dependent PBE0 edges for the vibrating glass. The channel is two mirrored halves, whose backs are capped with hydrogen and face each other across a gap.", "check_against_measurements": {"summary": "Barriers for holes were compared with 18 photoemission values from three groups, mostly of simple oxides on GaN. A change of insulator within one group's values was 0.63 eV off, against 1.03 eV for predicting no change, but among the metal oxides alone it was hardly better than predicting no change. Barriers for electrons failed the same check (1.6 eV off, no better than no change), and oxynitrides, the interface's own dipole and the other properties are unchecked.", "properties": {"barrier for holes": {"bar": "missed, with an error in a change of 0.63 eV, where 0.5 was allowed and predicting no change gives 1.03", "least_change_taken_as_resolved": "0.65 eV"}}, "failed": {"barrier for electrons": "an error in a change of 1.63 eV, against a bar of 0.50 and 1.60 for predicting no change"}}, "known_limit": "Against 12 measured cases on GaN and SiC, ten of this method's conduction edges were within about 0.8 eV, as often high as low. MgO's was about 3 eV too low, and that of an oxide of Al and Ti 1.5 eV too high. So a change in the barrier for electrons between insulators was no better than predicting none.", "caveats": ["By our own rule, a cell is partly crystallised if its cations' strongest Bragg peak is over half a perfect crystal's. Glassy ones have 0.15 to 0.4 of it, and some lie between.", "The hybrid's gaps of these glasses can miss those of real films by about 2 eV either way. Silica's is 9.9 eV against a measured 8.9 (Afanas'ev and Stesmans, 2000), and MgO's barriers on GaN are 2.3 eV for holes and 0.1 for electrons, against a measured 1.2 and 2.8 (Supardan and colleagues, 2019)."], "against_photoemission": "This very pair wasn't compared. In the check's Al₂O₃ on GaN, the insulator's conduction edge over the channel's valence edge is 0.13 eV above the median of 3 series of measurements (whose values span 0.8 eV), and the barrier for holes is within 0.1 eV of the median of 2 series of measurements (whose values span 0.8 eV). Nitrogen moves the valence edge, and this design may miss by another amount.", "quench_ps": 13.8, "partly_crystallised": false, "strongest_bragg_peak_of_the_cations": 0.221, "barriers_ev": {"electrons": 1.344, "holes": 1.166}, "r2scan_gap_at_one_k_point_ev": 2.28, "largest_force_left_ev_angstrom": 0.072, "structure_from_learned_potential": {"lattice_angstrom": [[9.567, 5.524, 0.0], [-9.567, 5.524, 0.0], [0.0, 0.0, 45.903]], "sites_fractional": [["Ga", 0.0005, 0.4926, 0.6096], ["Ga", 0.1696, 0.8324, 0.6104], ["Ga", 0.0087, 0.0011, 0.6083], ["Ga", 0.1691, 0.332, 0.6087], ["Ga", 0.3319, 0.6605, 0.6117], ["Ga", 0.3361, 0.1657, 0.6095], ["Ga", 0.5041, 0.4976, 0.6129], ["Ga", 0.6757, 0.8279, 0.6119], ["Ga", 0.5036, 0.9932, 0.6127], ["Ga", 0.6653, 0.3244, 0.6147], ["Ga", 0.8406, 0.6654, 0.6115], ["Ga", 0.833, 0.1562, 0.6136], ["N", 0.1659, 0.6638, 0.5971], ["N", 0.3381, 0.998, 0.5974], ["N", 0.1729, 0.1677, 0.5954], ["N", 0.337, 0.4981, 0.5967], ["N", 0.5052, 0.827, 0.5984], ["N", 0.5043, 0.3307, 0.5978], ["N", 0.6725, 0.662, 0.5974], ["N", 0.8371, 0.996, 0.5969], ["N", 0.6692, 0.1614, 0.5982], ["N", 0.8321, 0.4932, 0.5983], ["N", 0.0036, 0.8313, 0.5966], ["N", 0.9974, 0.3247, 0.597], ["Ga", 0.1667, 0.6664, 0.5546], ["Ga", 0.3346, 0.0001, 0.5547], ["Ga", 0.1679, 0.1673, 0.5536], ["Ga", 0.3347, 0.5005, 0.5547], ["Ga", 0.501, 0.8326, 0.5554], ["Ga", 0.5014, 0.3338, 0.5552], ["Ga", 0.6673, 0.666, 0.555], ["Ga", 0.833, 0.9997, 0.5547], ["Ga", 0.6671, 0.1662, 0.5557], ["Ga", 0.8319, 0.4986, 0.5553], ["Ga", 0.0002, 0.8326, 0.5542], ["Ga", 0.9987, 0.3314, 0.5545], ["N", 0.0, 0.5, 0.5407], ["N", 0.1667, 0.8333, 0.5407], ["N", 0.0, 0.0, 0.5407], ["N", 0.1667, 0.3333, 0.5407], ["N", 0.3333, 0.6667, 0.5407], ["N", 0.3333, 0.1667, 0.5407], ["N", 0.5, 0.5, 0.5407], ["N", 0.6667, 0.8333, 0.5407], ["N", 0.5, 0.0, 0.5407], ["N", 0.6667, 0.3333, 0.5407], ["N", 0.8333, 0.6667, 0.5407], ["N", 0.8333, 0.1667, 0.5407], ["Ga", 0.0, 0.5, 0.4981], ["Ga", 0.1667, 0.8333, 0.4981], ["Ga", 0.0, 0.0, 0.4981], ["Ga", 0.1667, 0.3333, 0.4981], ["Ga", 0.3333, 0.6667, 0.4981], ["Ga", 0.3333, 0.1667, 0.4981], ["Ga", 0.5, 0.5, 0.4981], ["Ga", 0.6667, 0.8333, 0.4981], ["Ga", 0.5, 0.0, 0.4981], ["Ga", 0.6667, 0.3333, 0.4981], ["Ga", 0.8333, 0.6667, 0.4981], ["Ga", 0.8333, 0.1667, 0.4981], ["N", 0.1667, 0.6667, 0.4841], ["N", 0.3333, 1.0, 0.4841], ["N", 0.1667, 0.1667, 0.4841], ["N", 0.3333, 0.5, 0.4841], ["N", 0.5, 0.8333, 0.4841], ["N", 0.5, 0.3333, 0.4841], ["N", 0.6667, 0.6667, 0.4841], ["N", 0.8333, 1.0, 0.4841], ["N", 0.6667, 0.1667, 0.4841], ["N", 0.8333, 0.5, 0.4841], ["N", 0.0, 0.8333, 0.4841], ["N", 1.0, 0.3333, 0.4841], ["Ga", 0.1667, 0.6667, 0.4415], ["Ga", 0.3333, 1.0, 0.4415], ["Ga", 0.1667, 0.1667, 0.4415], ["Ga", 0.3333, 0.5, 0.4415], ["Ga", 0.5, 0.8333, 0.4415], ["Ga", 0.5, 0.3333, 0.4415], ["Ga", 0.6667, 0.6667, 0.4415], ["Ga", 0.8333, 1.0, 0.4415], ["Ga", 0.6667, 0.1667, 0.4415], ["Ga", 0.8333, 0.5, 0.4415], ["Ga", 0.0, 0.8333, 0.4415], ["Ga", 1.0, 0.3333, 0.4415], ["N", 0.0, 0.5, 0.4276], ["N", 0.1667, 0.8333, 0.4276], ["N", 0.0, 0.0, 0.4276], ["N", 0.1667, 0.3333, 0.4276], ["N", 0.3333, 0.6667, 0.4276], ["N", 0.3333, 0.1667, 0.4276], ["N", 0.5, 0.5, 0.4276], ["N", 0.6667, 0.8333, 0.4276], ["N", 0.5, 0.0, 0.4276], ["N", 0.6667, 0.3333, 0.4276], ["N", 0.8333, 0.6667, 0.4276], ["N", 0.8333, 0.1667, 0.4276], ["Ga", 0.0, 0.5, 0.3849], ["Ga", 0.1667, 0.8333, 0.3849], ["Ga", 0.0, 0.0, 0.3849], ["Ga", 0.1667, 0.3333, 0.3849], ["Ga", 0.3333, 0.6667, 0.3849], ["Ga", 0.3333, 0.1667, 0.3849], ["Ga", 0.5, 0.5, 0.3849], ["Ga", 0.6667, 0.8333, 0.3849], ["Ga", 0.5, 0.0, 0.3849], ["Ga", 0.6667, 0.3333, 0.3849], ["Ga", 0.8333, 0.6667, 0.3849], ["Ga", 0.8333, 0.1667, 0.3849], ["N", 0.1667, 0.6667, 0.371], ["N", 0.3333, 1.0, 0.371], ["N", 0.1667, 0.1667, 0.371], ["N", 0.3333, 0.5, 0.371], ["N", 0.5, 0.8333, 0.371], ["N", 0.5, 0.3333, 0.371], ["N", 0.6667, 0.6667, 0.371], ["N", 0.8333, 1.0, 0.371], ["N", 0.6667, 0.1667, 0.371], ["N", 0.8333, 0.5, 0.371], ["N", 0.0, 0.8333, 0.371], ["N", 1.0, 0.3333, 0.371], ["H", 0.3333, 1.0, 0.3488], ["H", 0.1667, 0.1667, 0.3488], ["H", 0.3333, 0.5, 0.3488], ["H", 0.5, 0.8333, 0.3488], ["H", 0.6667, 0.6667, 0.3488], ["H", 0.6667, 0.1667, 0.3488], ["H", 0.8333, 0.5, 0.3488], ["H", 0.0, 0.8333, 0.3488], ["H", 1.0, 0.3333, 0.3488], ["Ga", 0.0004, 0.5076, 0.9975], ["Ga", 0.1671, 0.8374, 0.0014], ["Ga", 0.9988, 0.006, 0.0008], ["Ga", 0.1773, 0.3508, 0.9967], ["Ga", 0.3347, 0.6718, 0.0035], ["Ga", 0.3186, 0.1658, 0.0004], ["Ga", 0.5035, 0.5087, 0.9994], ["Ga", 0.6632, 0.8357, 0.0037], ["Ga", 0.5011, 0.0087, 0.002], ["Ga", 0.6666, 0.3364, 0.998], ["Ga", 0.8322, 0.6713, 0.9973], ["Ga", 0.8325, 0.1713, 0.9986], ["N", 0.1636, 0.6691, 0.0145], ["N", 0.3321, 0.0044, 0.0148], ["N", 0.1591, 0.1757, 0.0146], ["N", 0.3391, 0.5087, 0.0155], ["N", 0.4991, 0.8417, 0.0157], ["N", 0.4961, 0.3329, 0.0117], ["N", 0.6718, 0.6729, 0.0147], ["N", 0.8328, 0.0065, 0.0141], ["N", 0.6698, 0.1729, 0.014], ["N", 0.8327, 0.5049, 0.0124], ["N", 0.9996, 0.838, 0.0128], ["N", 0.0009, 0.3398, 0.0107], ["Ga", 0.1653, 0.6662, 0.0569], ["Ga", 0.333, 0.0005, 0.057], ["Ga", 0.1658, 0.1686, 0.0566], ["Ga", 0.3339, 0.4999, 0.057], ["Ga", 0.4997, 0.8344, 0.0577], ["Ga", 0.4999, 0.3332, 0.0554], ["Ga", 0.6676, 0.6665, 0.0568], ["Ga", 0.8342, 0.0019, 0.0567], ["Ga", 0.6679, 0.1681, 0.0565], ["Ga", 0.8336, 0.5008, 0.0554], ["Ga", 0.9991, 0.8335, 0.0561], ["Ga", 0.0009, 0.3344, 0.055], ["N", 0.0, 0.5, 0.0705], ["N", 0.1667, 0.8333, 0.0705], ["N", 0.0, 0.0, 0.0705], ["N", 0.1667, 0.3333, 0.0705], ["N", 0.3333, 0.6667, 0.0705], ["N", 0.3333, 0.1667, 0.0705], ["N", 0.5, 0.5, 0.0705], ["N", 0.6667, 0.8333, 0.0705], ["N", 0.5, 0.0, 0.0705], ["N", 0.6667, 0.3333, 0.0705], ["N", 0.8333, 0.6667, 0.0705], ["N", 0.8333, 0.1667, 0.0705], ["Ga", 0.0, 0.5, 0.1132], ["Ga", 0.1667, 0.8333, 0.1132], ["Ga", 0.0, 0.0, 0.1132], ["Ga", 0.1667, 0.3333, 0.1132], ["Ga", 0.3333, 0.6667, 0.1132], ["Ga", 0.3333, 0.1667, 0.1132], ["Ga", 0.5, 0.5, 0.1132], ["Ga", 0.6667, 0.8333, 0.1132], ["Ga", 0.5, 0.0, 0.1132], ["Ga", 0.6667, 0.3333, 0.1132], ["Ga", 0.8333, 0.6667, 0.1132], ["Ga", 0.8333, 0.1667, 0.1132], ["N", 0.1667, 0.6667, 0.1271], ["N", 0.3333, 1.0, 0.1271], ["N", 0.1667, 0.1667, 0.1271], ["N", 0.3333, 0.5, 0.1271], ["N", 0.5, 0.8333, 0.1271], ["N", 0.5, 0.3333, 0.1271], ["N", 0.6667, 0.6667, 0.1271], ["N", 0.8333, 1.0, 0.1271], ["N", 0.6667, 0.1667, 0.1271], ["N", 0.8333, 0.5, 0.1271], ["N", 0.0, 0.8333, 0.1271], ["N", 1.0, 0.3333, 0.1271], ["Ga", 0.1667, 0.6667, 0.1697], ["Ga", 0.3333, 1.0, 0.1697], ["Ga", 0.1667, 0.1667, 0.1697], ["Ga", 0.3333, 0.5, 0.1697], ["Ga", 0.5, 0.8333, 0.1697], ["Ga", 0.5, 0.3333, 0.1697], ["Ga", 0.6667, 0.6667, 0.1697], ["Ga", 0.8333, 1.0, 0.1697], ["Ga", 0.6667, 0.1667, 0.1697], ["Ga", 0.8333, 0.5, 0.1697], ["Ga", 0.0, 0.8333, 0.1697], ["Ga", 1.0, 0.3333, 0.1697], ["N", 0.0, 0.5, 0.1837], ["N", 0.1667, 0.8333, 0.1837], ["N", 0.0, 0.0, 0.1837], ["N", 0.1667, 0.3333, 0.1837], ["N", 0.3333, 0.6667, 0.1837], ["N", 0.3333, 0.1667, 0.1837], ["N", 0.5, 0.5, 0.1837], ["N", 0.6667, 0.8333, 0.1837], ["N", 0.5, 0.0, 0.1837], ["N", 0.6667, 0.3333, 0.1837], ["N", 0.8333, 0.6667, 0.1837], ["N", 0.8333, 0.1667, 0.1837], ["Ga", 0.0, 0.5, 0.2263], ["Ga", 0.1667, 0.8333, 0.2263], ["Ga", 0.0, 0.0, 0.2263], ["Ga", 0.1667, 0.3333, 0.2263], ["Ga", 0.3333, 0.6667, 0.2263], ["Ga", 0.3333, 0.1667, 0.2263], ["Ga", 0.5, 0.5, 0.2263], ["Ga", 0.6667, 0.8333, 0.2263], ["Ga", 0.5, 0.0, 0.2263], ["Ga", 0.6667, 0.3333, 0.2263], ["Ga", 0.8333, 0.6667, 0.2263], ["Ga", 0.8333, 0.1667, 0.2263], ["N", 0.1667, 0.6667, 0.2403], ["N", 0.3333, 1.0, 0.2403], ["N", 0.1667, 0.1667, 0.2403], ["N", 0.3333, 0.5, 0.2403], ["N", 0.5, 0.8333, 0.2403], ["N", 0.5, 0.3333, 0.2403], ["N", 0.6667, 0.6667, 0.2403], ["N", 0.8333, 1.0, 0.2403], ["N", 0.6667, 0.1667, 0.2403], ["N", 0.8333, 0.5, 0.2403], ["N", 0.0, 0.8333, 0.2403], ["N", 1.0, 0.3333, 0.2403], ["H", 0.3333, 1.0, 0.2625], ["H", 0.1667, 0.1667, 0.2625], ["H", 0.3333, 0.5, 0.2625], ["H", 0.5, 0.8333, 0.2625], ["H", 0.6667, 0.6667, 0.2625], ["H", 0.6667, 0.1667, 0.2625], ["H", 0.8333, 0.5, 0.2625], ["H", 0.0, 0.8333, 0.2625], ["H", 1.0, 0.3333, 0.2625], ["O", 0.8492, 0.9658, 0.749], ["N", 0.3782, 0.8421, 0.707], ["O", 0.3141, 0.1854, 0.8559], ["O", 0.469, 0.0359, 0.7571], ["Al", 0.6041, 0.3615, 0.8351], ["O", 0.0609, 0.462, 0.7473], ["Al", 0.8782, 0.981, 0.6684], ["Al", 0.4868, 0.028, 0.719], ["N", 0.3132, 0.029, 0.9088], ["Al", 0.0157, 0.5857, 0.7359], ["Al", 0.6941, 0.5096, 0.7369], ["Sc", 0.4775, 0.5438, 0.777], ["Al", 0.2948, 0.1765, 0.8942], ["O", 0.668, 0.1146, 0.7111], ["N", 0.2937, 0.7637, 0.9105], ["N", 0.5086, 0.5045, 0.6534], ["N", 0.5097, 0.6924, 0.6927], ["N", 0.0541, 0.6585, 0.6968], ["O", 0.5789, 0.0042, 0.912], ["O", 0.0019, 0.4731, 0.6509], ["O", 0.7024, 0.3274, 0.9586], ["O", 0.5127, 0.4383, 0.8542], ["O", 0.9947, 0.8409, 0.9127], ["O", 0.4038, 0.359, 0.7584], ["Al", 0.1291, 0.4544, 0.8372], ["O", 0.9987, 0.6067, 0.8965], ["O", 0.5656, 0.1914, 0.8473], ["Al", 0.4021, 0.484, 0.9377], ["O", 0.9898, 0.8473, 0.7627], ["Sc", 0.9862, 0.2905, 0.6765], ["Al", 0.7395, 0.0354, 0.7534], ["Al", 0.8022, 0.9821, 0.9455], ["O", 0.6756, 0.0122, 0.7924], ["Al", 0.0208, 0.8036, 0.6756], ["O", 0.9012, 0.8578, 0.6932], ["O", 0.7416, 0.7426, 0.8617], ["O", 0.1835, 0.4752, 0.6951], ["O", 0.4988, 0.0434, 0.9609], ["O", 0.8091, 0.8524, 0.807], ["O", 0.0099, 0.0034, 0.8434], ["O", 0.0353, 0.0243, 0.6483], ["Sc", 0.0301, 0.9907, 0.7264], ["Al", 0.6719, 0.5584, 0.872], ["Al", 0.2006, 0.4442, 0.7323], ["Sc", 0.1871, 0.9116, 0.7777], ["O", 0.1607, 0.9325, 0.7017], ["Al", 0.4539, 0.7373, 0.7261], ["O", 0.8817, 0.6713, 0.6517], ["O", 0.22, 0.0832, 0.7538], ["O", 0.178, 0.8572, 0.6512], ["O", 0.8744, 0.3587, 0.6999], ["Al", 0.6852, 0.8649, 0.8746], ["Sc", 0.4939, 0.8027, 0.9366], ["Al", 0.3692, 0.7866, 0.8387], ["O", 0.0294, 0.1369, 0.6943], ["O", 0.7499, 0.8688, 0.913], ["O", 0.024, 0.5481, 0.9565], ["N", 0.361, 0.7816, 0.8], ["Al", 0.1482, 0.5937, 0.6727], ["Al", 0.9398, 0.5627, 0.8601], ["N", 0.3462, 0.5914, 0.751], ["N", 0.8201, 0.123, 0.6559], ["O", 0.247, 0.6134, 0.8546], ["O", 0.5798, 0.3601, 0.7985], ["Al", 0.8211, 0.8135, 0.7694], ["Al", 0.0024, 0.3175, 0.7753], ["Al", 0.8003, 0.0135, 0.8165], ["Al", 0.3462, 0.6611, 0.8871], ["Al", 0.643, 0.6607, 0.6749], ["O", 0.1188, 0.2804, 0.7528], ["O", 0.6827, 0.5382, 0.6985], ["O", 0.6083, 0.3168, 0.7349], ["Al", 0.2356, 0.6356, 0.7762], ["O", 0.5735, 0.8757, 0.7487], ["N", 0.4931, 0.9823, 0.6546], ["N", 0.2453, 0.1064, 0.9618], ["O", 0.4347, 0.6177, 0.9126], ["O", 0.1655, 0.324, 0.6493], ["Al", 0.2339, 0.236, 0.7683], ["O", 0.8426, 0.6686, 0.957], ["O", 0.373, 0.3327, 0.916], ["O", 0.1261, 0.1257, 0.9122], ["N", 0.6652, 0.3074, 0.6567], ["O", 0.3935, 0.5089, 0.814], ["N", 0.7563, 0.4631, 0.8566], ["Al", 0.1822, 0.1905, 0.6685], ["Al", 0.0853, 0.1671, 0.829], ["Al", 0.2046, 0.808, 0.7166], ["O", 0.7213, 0.5784, 0.9084], ["O", 0.3475, 0.0592, 0.803], ["O", 0.3347, 0.6975, 0.9638], ["Al", 0.1893, 0.689, 0.9449], ["O", 0.193, 0.8437, 0.9597], ["O", 0.7251, 0.8246, 0.6519], ["Al", 0.335, 0.0168, 0.9481], ["O", 0.4999, 0.7879, 0.8665], ["Sc", 0.4992, 0.3309, 0.6815], ["N", 0.3116, 0.6478, 0.6525], ["O", 0.8016, 0.1361, 0.9557], ["Al", 0.4985, 0.9197, 0.7798], ["O", 0.232, 0.2293, 0.8061], ["O", 0.951, 0.9788, 0.9588], ["O", 0.9652, 0.4174, 0.851], ["O", 0.4314, 0.121, 0.6969], ["O", 0.8303, 0.2236, 0.757], ["O", 0.3187, 0.1559, 0.6516], ["N", 0.231, 0.3851, 0.9578], ["Al", 0.3341, 0.0088, 0.6673], ["Sc", 0.8366, 0.4874, 0.6734], ["Al", 0.6696, 0.1675, 0.9382], ["N", 0.332, 0.9107, 0.8577], ["Al", 0.4132, 0.949, 0.8944], ["O", 0.996, 0.7387, 0.8469], ["Al", 0.3442, 0.3603, 0.8357], ["O", 0.1158, 0.4731, 0.799], ["O", 0.7578, 0.0177, 0.8532], ["O", 0.8425, 0.4968, 0.7448], ["Al", 0.7658, 0.3008, 0.731], ["Al", 0.381, 0.0771, 0.8402], ["O", 0.5392, 0.5529, 0.9614], ["N", 0.1638, 0.7379, 0.7545], ["Sc", 0.1343, 0.8129, 0.8867], ["O", 0.172, 0.328, 0.8495], ["Al", 0.8159, 0.7423, 0.9247], ["Al", 0.6647, 0.14, 0.669], ["Sc", 0.7614, 0.2689, 0.8665], ["Al", 0.4459, 0.8053, 0.672], ["Sc", 0.841, 0.494, 0.9311], ["Al", 0.0878, 0.9822, 0.9363], ["O", 0.686, 0.6404, 0.7591], ["O", 0.3183, 0.3329, 0.692], ["O", 0.6522, 0.8582, 0.9641], ["O", 0.9561, 0.1766, 0.8059], ["Al", 0.3537, 0.5057, 0.6725], ["Sc", 0.4697, 0.2181, 0.7703], ["Al", 0.2254, 0.2399, 0.9412], ["Al", 0.8981, 0.8269, 0.8394], ["O", 0.7603, 0.2908, 0.9083]]}, "structure_after_r2scan": {"lattice_angstrom": [[9.567, 5.524, 0.0], [-9.567, 5.524, 0.0], [0.0, 0.0, 45.903]], "sites_fractional": [["Ga", 0.9997, 0.492, 0.6098], ["Ga", 0.169, 0.832, 0.6104], ["Ga", 0.0079, 0.0005, 0.6083], ["Ga", 0.1684, 0.3313, 0.6088], ["Ga", 0.3305, 0.6596, 0.6119], ["Ga", 0.3353, 0.1644, 0.6098], ["Ga", 0.5026, 0.4966, 0.6129], ["Ga", 0.6752, 0.8266, 0.6121], ["Ga", 0.5024, 0.992, 0.6131], ["Ga", 0.6643, 0.3233, 0.6146], ["Ga", 0.8406, 0.6648, 0.6115], ["Ga", 0.8312, 0.1544, 0.6138], ["N", 0.1648, 0.663, 0.5972], ["N", 0.3376, 0.9974, 0.5975], ["N", 0.1726, 0.1671, 0.5956], ["N", 0.3357, 0.4975, 0.5967], ["N", 0.5045, 0.8261, 0.5987], ["N", 0.503, 0.3296, 0.5979], ["N", 0.6722, 0.6612, 0.5975], ["N", 0.8363, 0.9948, 0.5971], ["N", 0.668, 0.16, 0.5984], ["N", 0.8318, 0.4927, 0.5984], ["N", 0.0034, 0.8312, 0.5965], ["N", 0.9966, 0.3239, 0.5973], ["Ga", 0.1666, 0.6663, 0.5546], ["Ga", 0.3346, 1.0, 0.5548], ["Ga", 0.168, 0.1672, 0.5537], ["Ga", 0.3345, 0.5004, 0.5547], ["Ga", 0.501, 0.8326, 0.5556], ["Ga", 0.5012, 0.3336, 0.5553], ["Ga", 0.6672, 0.666, 0.5551], ["Ga", 0.8329, 0.9997, 0.5548], ["Ga", 0.667, 0.1662, 0.5558], ["Ga", 0.8321, 0.4984, 0.5554], ["Ga", 1.0, 0.8324, 0.5543], ["Ga", 0.9986, 0.3312, 0.5547], ["N", 0.0, 0.5, 0.5407], ["N", 0.1667, 0.8333, 0.5407], ["N", 0.0, 0.0, 0.5407], ["N", 0.1667, 0.3333, 0.5407], ["N", 0.3333, 0.6667, 0.5407], ["N", 0.3333, 0.1667, 0.5407], ["N", 0.5, 0.5, 0.5407], ["N", 0.6667, 0.8333, 0.5407], ["N", 0.5, 0.0, 0.5407], ["N", 0.6667, 0.3333, 0.5407], ["N", 0.8333, 0.6667, 0.5407], ["N", 0.8333, 0.1667, 0.5407], ["Ga", 0.0, 0.5, 0.4981], ["Ga", 0.1667, 0.8333, 0.4981], ["Ga", 0.0, 0.0, 0.4981], ["Ga", 0.1667, 0.3333, 0.4981], ["Ga", 0.3333, 0.6667, 0.4981], ["Ga", 0.3333, 0.1667, 0.4981], ["Ga", 0.5, 0.5, 0.4981], ["Ga", 0.6667, 0.8333, 0.4981], ["Ga", 0.5, 0.0, 0.4981], ["Ga", 0.6667, 0.3333, 0.4981], ["Ga", 0.8333, 0.6667, 0.4981], ["Ga", 0.8333, 0.1667, 0.4981], ["N", 0.1667, 0.6667, 0.4841], ["N", 0.3333, 1.0, 0.4841], ["N", 0.1667, 0.1667, 0.4841], ["N", 0.3333, 0.5, 0.4841], ["N", 0.5, 0.8333, 0.4841], ["N", 0.5, 0.3333, 0.4841], ["N", 0.6667, 0.6667, 0.4841], ["N", 0.8333, 1.0, 0.4841], ["N", 0.6667, 0.1667, 0.4841], ["N", 0.8333, 0.5, 0.4841], ["N", 0.0, 0.8333, 0.4841], ["N", 1.0, 0.3333, 0.4841], ["Ga", 0.1667, 0.6667, 0.4415], ["Ga", 0.3333, 1.0, 0.4415], ["Ga", 0.1667, 0.1667, 0.4415], ["Ga", 0.3333, 0.5, 0.4415], ["Ga", 0.5, 0.8333, 0.4415], ["Ga", 0.5, 0.3333, 0.4415], ["Ga", 0.6667, 0.6667, 0.4415], ["Ga", 0.8333, 1.0, 0.4415], ["Ga", 0.6667, 0.1667, 0.4415], ["Ga", 0.8333, 0.5, 0.4415], ["Ga", 0.0, 0.8333, 0.4415], ["Ga", 1.0, 0.3333, 0.4415], ["N", 0.0, 0.5, 0.4276], ["N", 0.1667, 0.8333, 0.4276], ["N", 0.0, 0.0, 0.4276], ["N", 0.1667, 0.3333, 0.4276], ["N", 0.3333, 0.6667, 0.4276], ["N", 0.3333, 0.1667, 0.4276], ["N", 0.5, 0.5, 0.4276], ["N", 0.6667, 0.8333, 0.4276], ["N", 0.5, 0.0, 0.4276], ["N", 0.6667, 0.3333, 0.4276], ["N", 0.8333, 0.6667, 0.4276], ["N", 0.8333, 0.1667, 0.4276], ["Ga", 0.0, 0.5, 0.3849], ["Ga", 0.1667, 0.8333, 0.3849], ["Ga", 0.0, 0.0, 0.3849], ["Ga", 0.1667, 0.3333, 0.3849], ["Ga", 0.3333, 0.6667, 0.3849], ["Ga", 0.3333, 0.1667, 0.3849], ["Ga", 0.5, 0.5, 0.3849], ["Ga", 0.6667, 0.8333, 0.3849], ["Ga", 0.5, 0.0, 0.3849], ["Ga", 0.6667, 0.3333, 0.3849], ["Ga", 0.8333, 0.6667, 0.3849], ["Ga", 0.8333, 0.1667, 0.3849], ["N", 0.1667, 0.6667, 0.371], ["N", 0.3333, 1.0, 0.371], ["N", 0.1667, 0.1667, 0.371], ["N", 0.3333, 0.5, 0.371], ["N", 0.5, 0.8333, 0.371], ["N", 0.5, 0.3333, 0.371], ["N", 0.6667, 0.6667, 0.371], ["N", 0.8333, 1.0, 0.371], ["N", 0.6667, 0.1667, 0.371], ["N", 0.8333, 0.5, 0.371], ["N", 0.0, 0.8333, 0.371], ["N", 1.0, 0.3333, 0.371], ["H", 0.3333, 1.0, 0.3488], ["H", 0.1667, 0.1667, 0.3488], ["H", 0.3333, 0.5, 0.3488], ["H", 0.5, 0.8333, 0.3488], ["H", 0.6667, 0.6667, 0.3488], ["H", 0.6667, 0.1667, 0.3488], ["H", 0.8333, 0.5, 0.3488], ["H", 0.0, 0.8333, 0.3488], ["H", 1.0, 0.3333, 0.3488], ["Ga", 0.998, 0.5059, 0.9974], ["Ga", 0.1654, 0.8355, 0.0016], ["Ga", 0.9971, 0.0046, 0.0003], ["Ga", 0.1749, 0.3493, 0.9968], ["Ga", 0.333, 0.6707, 0.0036], ["Ga", 0.3153, 0.1637, 0.0001], ["Ga", 0.5018, 0.5085, 0.9991], ["Ga", 0.6612, 0.8348, 0.0036], ["Ga", 0.4988, 0.0085, 0.0019], ["Ga", 0.665, 0.3355, 0.9982], ["Ga", 0.8306, 0.6699, 0.9975], ["Ga", 0.8302, 0.1698, 0.9985], ["N", 0.1618, 0.6674, 0.0146], ["N", 0.3299, 0.0034, 0.0149], ["N", 0.1568, 0.1743, 0.0147], ["N", 0.3372, 0.5074, 0.0154], ["N", 0.4972, 0.8413, 0.0156], ["N", 0.4941, 0.3323, 0.0114], ["N", 0.6701, 0.6722, 0.0146], ["N", 0.8314, 0.0055, 0.014], ["N", 0.6682, 0.1719, 0.014], ["N", 0.8313, 0.5039, 0.0125], ["N", 0.9981, 0.8371, 0.0128], ["N", 0.9987, 0.3384, 0.0108], ["Ga", 0.1651, 0.666, 0.0569], ["Ga", 0.3329, 0.0007, 0.057], ["Ga", 0.1652, 0.1682, 0.0565], ["Ga", 0.3337, 0.4998, 0.0569], ["Ga", 0.4994, 0.8344, 0.0576], ["Ga", 0.4994, 0.3331, 0.0552], ["Ga", 0.6674, 0.6665, 0.0567], ["Ga", 0.834, 0.0018, 0.0566], ["Ga", 0.6677, 0.1679, 0.0565], ["Ga", 0.8334, 0.5007, 0.0555], ["Ga", 0.9989, 0.8334, 0.056], ["Ga", 0.0006, 0.3343, 0.0549], ["N", 0.0, 0.5, 0.0705], ["N", 0.1667, 0.8333, 0.0705], ["N", 0.0, 0.0, 0.0705], ["N", 0.1667, 0.3333, 0.0705], ["N", 0.3333, 0.6667, 0.0705], ["N", 0.3333, 0.1667, 0.0705], ["N", 0.5, 0.5, 0.0705], ["N", 0.6667, 0.8333, 0.0705], ["N", 0.5, 0.0, 0.0705], ["N", 0.6667, 0.3333, 0.0705], ["N", 0.8333, 0.6667, 0.0705], ["N", 0.8333, 0.1667, 0.0705], ["Ga", 0.0, 0.5, 0.1132], ["Ga", 0.1667, 0.8333, 0.1132], ["Ga", 0.0, 0.0, 0.1132], ["Ga", 0.1667, 0.3333, 0.1132], ["Ga", 0.3333, 0.6667, 0.1132], ["Ga", 0.3333, 0.1667, 0.1132], ["Ga", 0.5, 0.5, 0.1132], ["Ga", 0.6667, 0.8333, 0.1132], ["Ga", 0.5, 0.0, 0.1132], ["Ga", 0.6667, 0.3333, 0.1132], ["Ga", 0.8333, 0.6667, 0.1132], ["Ga", 0.8333, 0.1667, 0.1132], ["N", 0.1667, 0.6667, 0.1271], ["N", 0.3333, 1.0, 0.1271], ["N", 0.1667, 0.1667, 0.1271], ["N", 0.3333, 0.5, 0.1271], ["N", 0.5, 0.8333, 0.1271], ["N", 0.5, 0.3333, 0.1271], ["N", 0.6667, 0.6667, 0.1271], ["N", 0.8333, 1.0, 0.1271], ["N", 0.6667, 0.1667, 0.1271], ["N", 0.8333, 0.5, 0.1271], ["N", 0.0, 0.8333, 0.1271], ["N", 1.0, 0.3333, 0.1271], ["Ga", 0.1667, 0.6667, 0.1697], ["Ga", 0.3333, 1.0, 0.1697], ["Ga", 0.1667, 0.1667, 0.1697], ["Ga", 0.3333, 0.5, 0.1697], ["Ga", 0.5, 0.8333, 0.1697], ["Ga", 0.5, 0.3333, 0.1697], ["Ga", 0.6667, 0.6667, 0.1697], ["Ga", 0.8333, 1.0, 0.1697], ["Ga", 0.6667, 0.1667, 0.1697], ["Ga", 0.8333, 0.5, 0.1697], ["Ga", 0.0, 0.8333, 0.1697], ["Ga", 1.0, 0.3333, 0.1697], ["N", 0.0, 0.5, 0.1837], ["N", 0.1667, 0.8333, 0.1837], ["N", 0.0, 0.0, 0.1837], ["N", 0.1667, 0.3333, 0.1837], ["N", 0.3333, 0.6667, 0.1837], ["N", 0.3333, 0.1667, 0.1837], ["N", 0.5, 0.5, 0.1837], ["N", 0.6667, 0.8333, 0.1837], ["N", 0.5, 0.0, 0.1837], ["N", 0.6667, 0.3333, 0.1837], ["N", 0.8333, 0.6667, 0.1837], ["N", 0.8333, 0.1667, 0.1837], ["Ga", 0.0, 0.5, 0.2263], ["Ga", 0.1667, 0.8333, 0.2263], ["Ga", 0.0, 0.0, 0.2263], ["Ga", 0.1667, 0.3333, 0.2263], ["Ga", 0.3333, 0.6667, 0.2263], ["Ga", 0.3333, 0.1667, 0.2263], ["Ga", 0.5, 0.5, 0.2263], ["Ga", 0.6667, 0.8333, 0.2263], ["Ga", 0.5, 0.0, 0.2263], ["Ga", 0.6667, 0.3333, 0.2263], ["Ga", 0.8333, 0.6667, 0.2263], ["Ga", 0.8333, 0.1667, 0.2263], ["N", 0.1667, 0.6667, 0.2403], ["N", 0.3333, 1.0, 0.2403], ["N", 0.1667, 0.1667, 0.2403], ["N", 0.3333, 0.5, 0.2403], ["N", 0.5, 0.8333, 0.2403], ["N", 0.5, 0.3333, 0.2403], ["N", 0.6667, 0.6667, 0.2403], ["N", 0.8333, 1.0, 0.2403], ["N", 0.6667, 0.1667, 0.2403], ["N", 0.8333, 0.5, 0.2403], ["N", 0.0, 0.8333, 0.2403], ["N", 1.0, 0.3333, 0.2403], ["H", 0.3333, 1.0, 0.2625], ["H", 0.1667, 0.1667, 0.2625], ["H", 0.3333, 0.5, 0.2625], ["H", 0.5, 0.8333, 0.2625], ["H", 0.6667, 0.6667, 0.2625], ["H", 0.6667, 0.1667, 0.2625], ["H", 0.8333, 0.5, 0.2625], ["H", 0.0, 0.8333, 0.2625], ["H", 1.0, 0.3333, 0.2625], ["O", 0.8438, 0.9659, 0.7486], ["N", 0.3755, 0.8406, 0.7073], ["O", 0.3096, 0.1821, 0.8563], ["O", 0.4635, 0.0345, 0.7574], ["Al", 0.595, 0.3585, 0.8354], ["O", 0.0554, 0.4607, 0.7474], ["Al", 0.8767, 0.9788, 0.6686], ["Al", 0.4847, 0.026, 0.7196], ["N", 0.302, 0.0209, 0.9092], ["Al", 0.0136, 0.5865, 0.7363], ["Al", 0.6904, 0.5098, 0.7367], ["Sc", 0.4725, 0.5396, 0.7776], ["Al", 0.2893, 0.1713, 0.8944], ["O", 0.6672, 0.1105, 0.7127], ["N", 0.2867, 0.7571, 0.9106], ["N", 0.5035, 0.5014, 0.6534], ["N", 0.5039, 0.6891, 0.693], ["N", 0.0521, 0.6579, 0.6972], ["O", 0.5693, 0.9977, 0.9132], ["O", 0.9988, 0.4708, 0.6511], ["O", 0.6999, 0.3272, 0.9588], ["O", 0.5046, 0.4362, 0.8548], ["O", 0.9863, 0.8363, 0.9127], ["O", 0.3951, 0.354, 0.7586], ["Al", 0.1208, 0.4503, 0.8375], ["O", 0.9903, 0.6017, 0.8962], ["O", 0.5596, 0.1881, 0.8465], ["Al", 0.3968, 0.4773, 0.9375], ["O", 0.9822, 0.8435, 0.7623], ["Sc", 0.9832, 0.2893, 0.6768], ["Al", 0.7331, 0.0364, 0.7523], ["Al", 0.7946, 0.9802, 0.9451], ["O", 0.6706, 0.0136, 0.7921], ["Al", 0.0217, 0.8021, 0.6756], ["O", 0.904, 0.8577, 0.6932], ["O", 0.7342, 0.7389, 0.8614], ["O", 0.1794, 0.4723, 0.6955], ["O", 0.4936, 0.0503, 0.9614], ["O", 0.8028, 0.8516, 0.8067], ["O", 0.0044, 0.999, 0.8437], ["O", 0.0335, 0.0261, 0.6482], ["Sc", 0.0262, 0.9896, 0.7266], ["Al", 0.6645, 0.5549, 0.8723], ["Al", 0.195, 0.4421, 0.733], ["Sc", 0.1795, 0.9089, 0.7781], ["O", 0.1651, 0.9348, 0.7011], ["Al", 0.4495, 0.7339, 0.7266], ["O", 0.8841, 0.6701, 0.6515], ["O", 0.2105, 0.0794, 0.7541], ["O", 0.1767, 0.8571, 0.651], ["O", 0.8675, 0.354, 0.6997], ["Al", 0.6779, 0.8605, 0.8743], ["Sc", 0.4892, 0.7923, 0.9361], ["Al", 0.3635, 0.7837, 0.839], ["O", 0.0262, 0.1351, 0.6944], ["O", 0.7415, 0.8641, 0.9129], ["O", 0.02, 0.5448, 0.9565], ["N", 0.3578, 0.78, 0.8004], ["Al", 0.1447, 0.5913, 0.6731], ["Al", 0.9312, 0.5577, 0.8597], ["N", 0.3409, 0.5888, 0.7516], ["N", 0.8173, 0.1204, 0.6561], ["O", 0.2383, 0.61, 0.8547], ["O", 0.5699, 0.3627, 0.7989], ["Al", 0.8146, 0.8131, 0.769], ["Al", 0.9968, 0.3169, 0.7759], ["Al", 0.7925, 0.0124, 0.8162], ["Al", 0.3373, 0.6542, 0.887], ["Al", 0.6344, 0.6572, 0.675], ["O", 0.1123, 0.2783, 0.7535], ["O", 0.6782, 0.537, 0.6983], ["O", 0.6055, 0.3171, 0.7355], ["Al", 0.2326, 0.6346, 0.7769], ["O", 0.5681, 0.8728, 0.749], ["N", 0.4901, 0.9806, 0.6551], ["N", 0.2339, 0.0993, 0.962], ["O", 0.4244, 0.607, 0.9118], ["O", 0.1648, 0.3241, 0.6495], ["Al", 0.226, 0.2323, 0.7689], ["O", 0.8368, 0.6643, 0.9573], ["O", 0.3693, 0.3251, 0.9169], ["O", 0.1212, 0.1237, 0.9119], ["N", 0.6633, 0.3063, 0.6566], ["O", 0.3856, 0.5057, 0.8141], ["N", 0.7475, 0.4585, 0.8569], ["Al", 0.1793, 0.1888, 0.6686], ["Al", 0.0776, 0.1636, 0.8298], ["Al", 0.203, 0.8076, 0.7171], ["O", 0.7141, 0.5751, 0.9086], ["O", 0.3402, 0.0574, 0.8031], ["O", 0.3321, 0.6932, 0.9638], ["Al", 0.1863, 0.6849, 0.9452], ["O", 0.1922, 0.8389, 0.9604], ["O", 0.7241, 0.8214, 0.6522], ["Al", 0.3266, 0.0124, 0.9484], ["O", 0.4923, 0.7834, 0.8672], ["Sc", 0.4958, 0.3289, 0.6814], ["N", 0.3071, 0.645, 0.6527], ["O", 0.7949, 0.1338, 0.956], ["Al", 0.4937, 0.9181, 0.78], ["O", 0.2236, 0.2261, 0.8067], ["O", 0.9431, 0.9757, 0.9584], ["O", 0.9563, 0.412, 0.8512], ["O", 0.4351, 0.1221, 0.697], ["O", 0.826, 0.225, 0.7579], ["O", 0.3166, 0.1545, 0.652], ["N", 0.2261, 0.381, 0.9578], ["Al", 0.329, 0.0064, 0.6686], ["Sc", 0.8338, 0.487, 0.6737], ["Al", 0.6621, 0.1651, 0.9386], ["N", 0.3254, 0.9072, 0.8581], ["Al", 0.4046, 0.9422, 0.895], ["O", 0.9872, 0.7341, 0.8466], ["Al", 0.337, 0.3579, 0.836], ["O", 0.109, 0.4717, 0.7994], ["O", 0.7496, 0.0134, 0.853], ["O", 0.8394, 0.4985, 0.7441], ["Al", 0.7642, 0.3028, 0.7317], ["Al", 0.3741, 0.0728, 0.8402], ["O", 0.5333, 0.5569, 0.9612], ["N", 0.1618, 0.738, 0.7549], ["Sc", 0.126, 0.8076, 0.8864], ["O", 0.1651, 0.325, 0.85], ["Al", 0.8086, 0.738, 0.9252], ["Al", 0.662, 0.1388, 0.6694], ["Sc", 0.7528, 0.2652, 0.8663], ["Al", 0.4416, 0.8024, 0.6723], ["Sc", 0.8355, 0.49, 0.9306], ["Al", 0.0795, 0.9794, 0.9355], ["O", 0.6804, 0.639, 0.7588], ["O", 0.3147, 0.3297, 0.6921], ["O", 0.6469, 0.8579, 0.9642], ["O", 0.9501, 0.1752, 0.8066], ["Al", 0.3466, 0.5006, 0.6725], ["Sc", 0.4642, 0.2172, 0.7707], ["Al", 0.2181, 0.2349, 0.9413], ["Al", 0.8905, 0.8237, 0.8391], ["O", 0.7503, 0.2853, 0.9082]]}, "definitions": "The barrier for holes is the channel's valence edge less the insulator's, and that for electrons is the insulator's conduction edge less the channel's. By our own rule, the glass's valence edge passes over one filled level for every 20 anions, which in oxides usually puts it 0.2 to 0.7 eV under the highest, and with nitrogen can put it further. Its conduction edge passes over up to as many empty levels that are spread over fewer than ten atoms.", "run_times": ["r²SCAN and HSE06 on the channel's crystal (4 atoms): 11 s on 16 vCPUs (Intel Xeon).", "melt, quench and vibrations of the glass with PET-MAD, 6 runs (130 atoms): 1,307 to 3,997 s each on 4 vCPUs (AMD EPYC, Intel Xeon).", "r²SCAN relaxation of the glass in the DFT code, 6 runs (130 atoms): 165 to 505 s each on 16 vCPUs (Intel Xeon).", "levels of the glass in the DFT code, once with HSE06 and twice with dielectric-dependent PBE0, 6 runs (130 atoms): 205 to 364 s each on 16 vCPUs (AMD EPYC, Intel Xeon).", "melt and quench of the insulator on the channel with PET-MAD, 10 runs (306 atoms): 1,041 to 4,025 s each on 16 vCPUs (AMD EPYC, Intel Xeon).", "r²SCAN relaxation of the stack in the DFT code, 10 runs (396 atoms): 287 to 646 s each on 16 vCPUs (AMD EPYC, Intel Xeon)."]}